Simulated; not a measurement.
{"formula": "Zr2Pd", "space_group": "I4/mmm", "property": "Raman spectrum", "method": {"name": "harmonic modes at Γ, from force constants by perturbation theory in r²SCAN", "program": "Our DFT code, with our own scripts for the modes and their symmetries", "known_error": "In our tests on 8 metals, half of 23 measured Raman lines were met within 2.1%, but three were 13 to 15% off."}, "notes": ["The lines' areas aren't calculated.", "The k-points can move a metal's low modes far: in our tests a denser mesh raised one by half in one metal, and made a large imaginary one real in another."], "caution": "Some of these results are doubtful; see the notes after them.", "values": {"lines_allowed_by_symmetry": 2, "strongest_line_cm-1": null, "strongest_line_percent_of_area": null, "strongest_line_efficiency_1e-9_per_cm_per_sr": null, "total_efficiency_1e-9_per_cm_per_sr": null, "lines": [{"frequency_cm-1": 169, "symmetry": "Eg", "kinetic_energy_and_motion": "Zr 100%"}, {"frequency_cm-1": 229, "symmetry": "A1g", "kinetic_energy_and_motion": "Zr 100%"}], "optical_modes_by_where_symmetry_allows_them": {"Raman": "A1g + Eg", "infrared": "A2u + Eu"}}, "structure": {"cell": {"a": 3.333, "c": 10.812}, "sites": [["Zr", "4e", 0, 0, 0.3436], ["Pd", "2a", 0, 0, 0]], "relaxed_in": "r²SCAN", "starting_structure": "a measured one from the Crystallography Open Database"}, "ground_state": {"method": "r²SCAN", "program": "our DFT code", "energy_above_hull_meV_per_atom": 0, "magnetic_order": "none"}, "notes_on_the_results": {"notes": ["In r²SCAN the crystal has no gap, so any laser would be in resonance.", "A separate calculation of its harmonic spectrum, by frozen waves, found no imaginary mode at its own wavevectors.", "The remaining notes are on the crystal's structure and ground state.", "Only estimates put some other structures of this formula higher, so one may still be lower. They rest partly on a stored DFT result in VASP's r²SCAN, shifted by a fit to the scale of our DFT code's r²SCAN, and partly on a structure that a learned potential relaxed, and DFT didn't."]}, "run_times": {"this_property": ["Our DFT code, r²SCAN DFPT Γ-point phonons with their ground state (3 atoms, 3,456 k-points): 2.5 min on 16 vCPUs (AMD EPYC)."]}}